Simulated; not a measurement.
{"step": "SiF3N(CH3)2* → N(CH3)2* + SiF3*", "face": "Mo₅Si₃(110)", "about": "Part of a network of reactions for the thermal atomic layer deposition of Mo5Si3 on itself. The slab was cut from the crystal at rev-vdW-DF2's lattice (a = 9.661, c = 4.905 Å), and is 6.8 Å thick, with its lowest 39% of atoms held and Si outermost. In rev-vdW-DF2 it had the lowest surface energy of 18 endings of 3 low-index faces that aren't polar, each in its smallest cell, at chemical potentials midway between those of the film's equilibria with its two neighbouring solids. In rev-vdW-DF2's tests of this slab with Cl, CO and an adatom, a finer k-mesh than the energies' moved an energy of adsorption by up to 0.01 eV (0.7%), a wider cell (where the site was the same) by 0.010 eV (0.5%), and more held layers by 0.11 eV (5.8%), where the percentages are of those energies' mean size.", "method": "Plane-wave PAW DFT in our DFT code. rev-vdW-DF2 made the structures and vibrations, from starts that learned potentials proposed, and r²SCAN+rVV10, optB88-vdW and RPBE are single points on those structures. optB88-vdW is close kin to rev-vdW-DF2, so their agreement shows little, and RPBE has no dispersion, so it binds large fragments too weakly. A star marks what is adsorbed. Each fragment is alone in its cell on a clean face, where a film that grows is crowded and rough. Energies are electronic, with no zero-point energy unless they say so. The slab is Mo30Si24, with its lowest 21 atoms held, in a cell of 1.01 nm² by 25 Å, with a dipole correction. Its k-mesh is 2×2 shifted for structures and 3×3 for energies, which are extrapolated from a Gaussian smearing of 0.2 eV. Each energy had a search for lower electronic states. rev-vdW-DF2's also tested for a magnet, and the other methods have spin only where it found one. Wavenumbers are with the slab held still, so by the reduced mass the stretch of a bond to one of its atoms is too low, by up to about half where that atom is much the lighter. Reactants and products are each at their lowest found, and apart, from runs that aren't among those timed here. For a metal complex that any cycle doses, a whole silane, H2, O2, O3 and N2O, that is only among the forms in which it lands from the gas. Free molecules and solids were relaxed in rev-vdW-DF2 too, in cells and meshes of their own, and each method has one cutoff for them and the slab. Atoms count as bonded within 1.22 times the sum of their covalent radii plus 0.1 Å, and hollows of different stacking aren't told apart.", "search": "The learned potential PET-MAD began 18 scans and 40 guesses with the bonds half made, and refined the lowest, which it also tried at 24 other places. Another learned potential climbed from 32 copies of the lowest tops. DFT tried 2 of the lowest paths, and a lower one may exist. Moves between sites and conformers are taken to be faster than the step. One calculator jumped between all these structures, which is the likely cause of any warning on its trajectory's energy.", "known_errors": ["Against 15 barriers of small molecules on Ru, Rh, Ir and NiAl, derived from measurements (three are those of functionals that match molecular beams, one of them RPBE), the mean absolute error was 0.41 eV (46% of the mean size) in rev-vdW-DF2, 0.50 (55%) in r²SCAN+rVV10, 0.35 (39%) in optB88-vdW and 0.16 (18%) in RPBE. On average rev-vdW-DF2 put the 7 from the gas 0.56 eV (77%) too low, the 5 splittings on the surface 0.29 eV (31%) too low and the 3 recombinations 0.28 eV (22%) too high. In rev-vdW-DF2, 29 differences between them of over 0.2 eV (0.87 on average) were 58% off, and 86% had the right sign. So rev-vdW-DF2 missed our pass mark (0.2 eV and 25%, with differences under 50% off and 85% right in sign). RPBE met it. Trends between faces are barely tested. No measured case had a halogen, a precursor or a large ligand, or was on Mo or a silicide.", "A random 162 steps were searched again on PET-MAD alone, about three times as hard and from another seed. In rev-vdW-DF2 its top was over 0.1 eV lower (about 14% of a typical barrier) in 24, and that much higher in 11. Only 10 of the lower ones were converged saddles that lead to the products, and those were at most 0.5 eV lower.", "As a test of the program alone, VASP made r²SCAN+rVV10 single points on the same structures for 1099 steps of smaller fragments without spin. Its barriers differed from our DFT code's by a mean 0.004 eV (0.6% of their mean size), and by at most 0.03."], "outcome": "The top is a saddle that was converged on DFT's forces, with a negative curvature along its mode. DFT relaxations from its two sides gave the structures before and after it. Those could stop at 0.05 eV/Å, so either may be a shelf and no true minimum. It's the highest point of a path of several stages, not all of which DFT followed. The reactants are still whole on both sides of this saddle, so it only changes how they're bound. ", "top_above_the_reactants_eV": {"rev-vdW-DF2": 0.32, "r²SCAN+rVV10": 0.3, "optB88-vdW": 0.41, "RPBE": 0.63, "range": "0.33 eV, 80% of their mean size (0.11 eV without RPBE)"}, "top_above_the_free_molecule_eV": {"rev-vdW-DF2": -0.14, "r²SCAN+rVV10": -0.21, "optB88-vdW": -0.18, "RPBE": 0.84, "range": "1.05 eV, 307% of their mean size (0.07 eV without RPBE)", "signs": "differ, but only by RPBE's"}, "reaction_energy_eV": {"rev-vdW-DF2": -1.09, "r²SCAN+rVV10": -1.07, "optB88-vdW": -1.02, "RPBE": -0.44, "range": "0.65 eV, 72% of their mean size (0.07 eV without RPBE)", "signs": "agree"}, "rates": {"about": "By transition-state theory, at kT/h over the highest in free energy of the top and the two sides, with no tunnelling, diffusion or count of equivalent paths. Where two fragments meet, a constant is per site, and is to be multiplied by both coverages. The adsorbate's atoms vibrate harmonically on a rigid slab, with imaginary modes and those under 50 cm⁻¹ raised to that, which understates the entropy of what is loosely bound.", "°C": [200, 300, 400], "forward": {"rev-vdW-DF2_zero_point_change_to_the_top_eV": 0.0, "rev-vdW-DF2_prefactor_over_the_top_at_300_°C_per_s": "9.8e+10", "log10_rate_constant_per_s": {"rev-vdW-DF2": [7.5, 8.1, 8.5], "r²SCAN+rVV10": [7.7, 8.3, 8.7], "optB88-vdW": [6.6, 7.4, 7.9], "RPBE": [4.3, 5.4, 6.2], "range": [3.4, 2.9, 2.5], "range_without_RPBE": [1.1, 0.9, 0.8]}}, "backward": {"rev-vdW-DF2_zero_point_change_to_the_top_eV": 0.04, "rev-vdW-DF2_prefactor_over_the_top_at_300_°C_per_s": "4.6e+12", "log10_rate_constant_per_s": {"rev-vdW-DF2": [-2.8, -0.1, 1.8], "r²SCAN+rVV10": [-2.4, 0.2, 2.1], "optB88-vdW": [-2.9, -0.2, 1.7], "RPBE": [0.8, 2.9, 4.3], "range": [3.7, 3.1, 2.6], "range_without_RPBE": [0.5, 0.4, 0.4]}}, "from_the_gas": {"about": "Of an ideal gas that is trapped at every collision, and then either leaves or takes this step, on 15 sites a nm².", "collisions_per_site_and_s_at_10_Pa": [7100.0, 6500.0, 6000.0], "log10_chance_per_collision": {"rev-vdW-DF2": [-4.6, -4.7, -4.7], "r²SCAN+rVV10": [-3.8, -4.1, -4.2], "optB88-vdW": [-4.1, -4.3, -4.4], "RPBE": [-15.1, -13.4, -12.1], "range": [11.3, 9.3, 7.9], "range_without_RPBE": [0.8, 0.6, 0.5]}}}, "in_rev-vdW-DF2": {"apart": {"SiF3N(CH3)2*": "no bond to the slab", "N(CH3)2*": "N to 2 Mo", "SiF3*": "Si to 2 Mo; F to 1 Mo"}, "along_the_path": {"before": {"eV_against_the_top_on_the_structures_mesh": -0.21, "parting_N5–Si10_Å": 1.69, "bonded": "no bond to the slab"}, "top": {"eV_against_the_top_on_the_structures_mesh": 0.0, "parting_N5–Si10_Å": 1.81, "bonded": "N to 1 Si"}, "after": {"eV_against_the_top_on_the_structures_mesh": -0.09, "parting_N5–Si10_Å": 1.92, "bonded": "N to 1 Si; Si to 1 Si"}}, "at_the_top": {"bonds_to_the_slab_Å": {"N5–Si(s)": [2.13]}, "own_bonds_Å": {"C1–N5": 1.5, "N5–C6": 1.5, "N5–Si10": 1.81, "Si10–F11": 1.59, "Si10–F12": 1.6, "Si10–F13": 1.59}, "bader_charge_e": -0.13, "bader_charges_e": {"C1": 0.25, "N5": -1.48, "C6": 0.24, "Si10": 3.17, "F11": -0.86, "F12": -0.84, "F13": -0.86}, "work_function_eV": {"clean": 4.92, "with_it": 4.31}, "largest_move_of_a_slab_atom_Å": 0.06, "wavenumbers_cm-1": "66i 18 43 69 93 116 158 194 215 238 254 265 284 302 373 398 452 604 793 846 860 963 976 1071 1085 1148 1203 1381 1405 1422 1431 1440 1449 2929 2943 3005 3020 3023 3037", "structure_Å": "C1 0.00 0.00 2.75; H2 -0.78 0.67 2.37; H3 -0.03 -0.03 3.84; H4 0.97 0.37 2.40; N5 -0.24 -1.37 2.19; C6 -1.59 -1.87 2.61; H7 -1.77 -2.86 2.18; H8 -1.66 -1.91 3.71; H9 -2.36 -1.18 2.23; Si10 1.01 -2.48 2.89; F11 2.49 -1.93 2.73; F12 0.75 -2.27 4.45; F13 0.74 -4.04 2.75; Si(s) -0.24 -1.33 0.06"}}, "notes": ["SiF3N(CH3)2* is taken as it lands from the gas, with no full bond from its Si to the slab. A form with one may be much lower, and may be the one in which it lands on another face.", "In RPBE the reactant lies above the free molecule at this structure, so that method's rates here mean little."], "run_times": ["a search for a fragment's poses with the learned potential PET-MAD (67 atoms): 611 s on 16 vCPUs (AMD EPYC).", "a search for a step's saddles with the learned potential PET-MAD (67 atoms): 2,443 s on 16 vCPUs (Intel Xeon).", "rev-vdW-DF2 search for a saddle and its ends in our DFT code, with the learned potential PET-MAD choosing the steps, 2 runs (67 atoms): 324 to 3,345 s each on 16 vCPUs (AMD EPYC).", "rev-vdW-DF2 relaxation of a slab in our DFT code (54 atoms): 20 s on 16 vCPUs (AMD EPYC).", "rev-vdW-DF2 single point on a slab in our DFT code, with a search for lower electronic states, 3 runs (54 to 67 atoms): 17 to 211 s each on 16 vCPUs (AMD EPYC, Intel Xeon).", "r²SCAN+rVV10 single point on a slab in our DFT code, with a search for lower electronic states, 2 runs (54 to 67 atoms): 51 to 211 s each on 16 vCPUs (AMD EPYC, Intel Xeon).", "optB88-vdW single point on a slab in our DFT code, with a search for lower electronic states, 2 runs (54 to 67 atoms): 32 to 41 s each on 16 vCPUs (AMD EPYC, Intel Xeon).", "RPBE single point on a slab in our DFT code, with a search for lower electronic states, 2 runs (54 to 67 atoms): 41 to 53 s each on 16 vCPUs (Intel Xeon).", "searches for saddles and their ends with a learned potential, and not DFT (67 atoms): 32 s on one shared H100.", "rev-vdW-DF2 force constants of an adsorbate by finite differences in our DFT code, 3 runs (67 atoms): 234 to 458 s each on 16 vCPUs (AMD EPYC, Intel Xeon)."]}